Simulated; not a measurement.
{"formula": "CsNaC2", "space_group": "Pbcm", "property": "electric field gradients and quadrupole couplings", "method": {"name": "r²SCAN", "program": "dft", "known_error": "In our tests on 74 crystals, 83 quadrupole couplings of various elements lay typically 10% from the measured ones, and within 25% four times in five, though small ones can be far off."}, "notes": ["The gradients are for atoms at rest. Vzz is the tensor's principal value of largest size. A coupling is the size of eQVzz/h, for the isotope's tabulated quadrupole moment Q (Stone, IAEA, INDC(NDS)-0833, 2021). A site's number counts its element's sites in the structure's order.", "The remaining notes are on the crystal's structure and ground state.", "The gap in r²SCAN is typically 20 to 30% too narrow, by our tests."], "structure": {"cell": {"a": 8.304, "b": 6.912, "c": 6.521}, "sites": [["Cs", "4d", 0.1562, 0.0417, 0.25], ["Na", "4c", 0.5398, 0.25, 0], ["C", "4d", 0.2483, 0.562, 0.25], ["C", "4d", 0.373, 0.459, 0.25]], "relaxed_in": "r²SCAN", "starting_structure": "a calculated one from the Materials Project"}, "values": {"sites": {"Cs": {"Vzz_1e21_V_per_m2": -2.03, "asymmetry": 0.25, "isotope": "133Cs", "quadrupole_coupling_size_MHz": 0.168, "highest_NQR_line_MHz": 0.036}, "Na": {"Vzz_1e21_V_per_m2": 0.84, "asymmetry": 0.5, "Vzz_axis": "along a", "isotope": "23Na", "quadrupole_coupling_size_MHz": 2.11, "highest_NQR_line_MHz": 1.1}, "C1": {"Vzz_1e21_V_per_m2": -6.87, "asymmetry": 0.03}, "C2": {"Vzz_1e21_V_per_m2": -6.47, "asymmetry": 0.03}}}, "ground_state": {"method": "r²SCAN", "program": "dft", "energy_above_hull_meV_per_atom": 167, "magnetic_order": "none"}, "run_times": {"this_property": ["r²SCAN single point with electric field gradients (16 atoms, 96 k-points): 12 s on 4 vCPUs (AMD EPYC)."]}}